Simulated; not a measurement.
{"formula": "Sr2GaSbO6", "space_group": "I4/m", "property": "self-trapping of a carrier as a small polaron", "of": {"carrier": "electron"}, "method": {"name": "r²SCAN supercell at one k-point, searched from several distortions in PBEsol, with the carrier's self-interaction avoided by taking its energy from an orbital of the distorted, neutral cell and its forces from a run with a twentieth of it", "program": "VASP 6.6.1, with our DFT code for the permittivities", "known_error": "In 34 cases in oxides and halides, of which only three were free holes, it agreed with measurement on whether a carrier traps itself."}, "notes": ["A starting distortion around a single atom was calculated for Sb and Ga, and for no other element.", "Only a few of the crystal's bonds and sites were distorted, so a trap elsewhere isn't ruled out.", "The values leave out spin–orbit coupling.", "The remaining notes are on the crystal's structure and ground state.", "The gap in r²SCAN is typically 20 to 30% too narrow, by our tests."], "values": {"trapping_energy_eV": 0.0}, "structure": {"cell": {"a": 5.535, "c": 7.961}, "sites": [["Sr", "4d", 0, 0.5, 0.25], ["Ga", "2a", 0, 0, 0], ["Sb", "2b", 0, 0, 0.5], ["O", "4e", 0, 0, 0.2513], ["O", "8h", 0.2151, 0.2847, 0]], "relaxed_in": "r²SCAN", "starting_structure": "a calculated one from the Materials Project"}, "ground_state": {"method": "r²SCAN", "program": "our DFT code", "energy_above_hull_meV_per_atom": 0, "magnetic_order": "none"}, "notes_on_the_results": {"notes": ["The supercell has 60 atoms, and its images lie 9.6 Å apart. In that cell, at one mean-value k-point, away from Γ, VASP relaxed two starting distortions with PBEsol, in which none bound the electron, and then the likeliest of them with r²SCAN. In r²SCAN, at that k-point, the undistorted cell's lowest empty orbital is 40% on O, 31% on Sb and 29% on Ga, counting only what lies within spheres about the atoms, which would miss much of it if it is s-like.", "No self-trapped electron was found. From the likeliest starting structure it spread too far to count as localised in both functionals, even when the forces that it exerts on the atoms were artificially increased. So the trapping energy is given as 0. A large polaron, wider than the cell, isn't ruled out."]}, "run_times": {"this_property": ["Our DFT code, r²SCAN DFPT Γ-point phonons, permittivity and Born charges with their ground state (10 atoms, 5×5×5 k-mesh, further k-points of its own for the field's response): 45 s on 4 vCPUs (AMD EPYC 9R45)."]}}